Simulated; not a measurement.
{"formula": "SrY2Te4", "space_group": "P2/m", "property": "electronic permittivity and Born charges", "method": {"name": "HSE06 perturbation theory, with the ions held, on the structure from r²SCAN+rVV10", "program": "dft", "known_error": "In our tests of HSE06 on 19 crystals without moments, the electronic permittivity was typically 2% from the measured one, and at worst 35% too low."}, "notes": ["The indices and the reflectance, at normal incidence, hold well below the gap and above the vibrations, and the polarisability is by Clausius and Mossotti's relation. A single permittivity is a mean over directions, and the single index and the reflectance follow from the mean electronic permittivity. The principal indices are listed lowest first, and the birefringence is their spread.", "Tensors have x along a and y in the plane of a and b, and a Born tensor is that of the atom at its site's listed position, with a row for each direction of the field. An element's sites are numbered in the structure's order.", "The structure's stability wasn't tested in HSE06.", "The values leave out spin–orbit coupling.", "The remaining notes are on the crystal's structure and ground state.", "Without spin–orbit coupling, a narrow gap in r²SCAN+rVV10 of a compound of Sb, Te, Hg or Tl can be too wide as well as too narrow.", "With spin–orbit coupling a gap in r²SCAN+rVV10 is usually too narrow, so it needn't be nearer the real one than the gap without."], "caution": "Some of these results are doubtful; see the notes after them.", "structure": {"cell": {"a": 7.536, "b": 4.436, "c": 7.993, "beta": 107.76}, "sites": [["Sr", "1a", 0, 0, 0], ["Y", "1f", 0, 0.5, 0.5], ["Y", "1g", 0.5, 0, 0.5], ["Te", "2m", 0.2447, 0, 0.7279], ["Te", "2n", 0.2644, 0.5, 0.2664]], "relaxed_in": "r²SCAN+rVV10", "starting_structure": "a calculated one, made by putting other elements into a structure from the Materials Project or the Crystallography Open Database and relaxing it with the learned potential PET-OMat"}, "values": {"electronic_permittivity": 6.51, "refractive_index": 2.55, "principal_refractive_indices": [2.359, 2.626, 2.656], "birefringence": 0.296, "reflectance_below_the_gap": 0.191, "electronic_polarisability_Å3_per_formula_unit": 39.3, "electronic_permittivity_tensor": [[7.05, 0, -0.08], [0, 6.9, 0], [-0.08, 0, 5.57]], "born_charges_e": [{"site": "Sr", "mean": 2.73, "tensor": [[2.17, 0, -0.17], [0, 2.24, 0], [-0.17, 0, 3.78]]}, {"site": "Y1", "mean": 3.07, "tensor": [[3.37, 0, 0.09], [0, 4.11, 0], [-0.11, 0, 1.72]]}, {"site": "Y2", "mean": 3.72, "tensor": [[4.91, 0, -0.14], [0, 4.07, 0], [0.04, 0, 2.19]]}, {"site": "Te1", "mean": -2.37, "tensor": [[-2.98, 0, 0.64], [0, -2.39, 0], [0.62, 0, -1.74]]}, {"site": "Te2", "mean": -2.39, "tensor": [[-2.24, 0, -0.54], [0, -2.82, 0], [-0.51, 0, -2.11]]}]}, "ground_state": {"method": "r²SCAN+rVV10", "program": "dft", "energy_above_hull_meV_per_atom": 17, "magnetic_order": "none"}, "notes_on_the_results": {"notes": ["Where the gap without exact exchange is narrow or closed, as it is here, HSE06's electronic permittivity can be far off.", "The remaining notes are on the crystal's structure and ground state.", "The crystal lies 17 meV per atom above another structure of this formula, one built by analogy with a form of BaY₂Te₄, in space group Pnma."]}, "run_times": {"this_property": ["HSE06 single point (7 atoms, 32 k-points): 19 s on 16 vCPUs (Intel Xeon).", "HSE06 DFPT permittivity and Born charges with their ground state (7 atoms, 32 k-points, 256-point k-mesh for the field's response in a reduced basis, 600-point k-mesh for the sum of the electric susceptibility, 12-point k-mesh for the exact exchange in that response): 43 min on 32 vCPUs (Intel Xeon).", "Together these used 23 vCPU-hours."]}}